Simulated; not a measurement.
{"formula": "Sr2CaUAs4", "space_group": "P2/m", "property": "orbital make-up of the electronic states", "method": {"name": "r²SCAN+rVV10, with Löwdin's projections of the states", "program": "our DFT code", "known_error": "In our tests on 61 crystals, our DFT code and VASP agreed within 0.05 eV on a centre and 1 point on a share nine times in ten, but another choice of orbitals often changes a share by 10 to 60% of itself, and typically moves a centre by 0.1 eV, or by 0.3 for an early metal's d and 0.7 for a metal's p."}, "notes": ["Our DFT code projects the states on free atoms' orbitals, made orthogonal by Löwdin's method, and our own script averages over energy, so counts and shares are approximate.", "A shell's centre is the mean energy of the middle 80% of its filled states, over all its element's atoms, and its marks are the means around their 10% and 90% points. Its count includes its share of the bonds, so a formally empty shell has one too.", "Energies are from the Fermi level, and states are counted down to −12 eV, or −17 for U 6d, As 4s and As 4p. A shell may have gaps between its marks, so its centre is a mean and needn't be a level. Weight in a distant band can pull a mark far out, and the centre too.", "In reality the 5f states of U are much changed by spin–orbit coupling and by correlation, which are left out, so their figures are only a rough guide.", "Densities of states are of both spins, and are converged to about 5%, except beside narrow peaks and in dips. Those at the Fermi level are averaged over about 0.1 eV, so beside a steep edge they take in its tail.", "The rest of the states lies in shells that aren't named, such as most elements' outer s, or in no orbital, as between the atoms. Most metals' empty p shells aren't projected on, so their neighbours' counts and shares take in part of that weight.", "The empty d shells of Sr and Ca are projected on for the shares, and not for the counts.", "The d shells of Sr, Ca and U are wide enough to take in part of the neighbours' states, so their weight in the filled states and at the Fermi level can be too high.", "The remaining notes are on the crystal's structure and ground state.", "A partly filled 5f shell has several states in r²SCAN, and a calculation can end in one that is up to 0.1 eV per atom above the lowest, with another gap and another ranking of the magnetic orders. In our tests, r²SCAN's volumes for metals with moments on uranium ran from 4% too small to 7% too large.", "DFT can miss strong correlation in the 5f bands of uranium, so the real states at the Fermi level may be quite different.", "r²SCAN+rVV10 can give a metal moments that are too large, or that the real one lacks, and can choose the wrong order."], "caution": "The crystal's structure or ground state is in some doubt; see the notes after the results.", "structure": {"cell": {"a": 7.292, "b": 4.318, "c": 7.428, "beta": 109.48}, "sites": [["Sr", "1a", 0, 0, 0], ["Sr", "1e", 0.5, 0.5, 0], ["Ca", "1f", 0, 0.5, 0.5], ["U", "1g", 0.5, 0, 0.5], ["As", "2m", 0.2646, 0, 0.7187], ["As", "2n", 0.2791, 0.5, 0.2868]], "relaxed_in": "r²SCAN+rVV10", "starting_structure": "a calculated one from the Alexandria database"}, "values": {"filled_shells": {"U 6d": {"electrons_per_atom": 2.9, "centre_eV": null, "lower_mark_eV": null, "upper_mark_eV": -1.1}, "U 5f": {"electrons_per_atom": 2.8, "centre_eV": -0.79, "lower_mark_eV": -1.6, "upper_mark_eV": -0.3}, "As 4s": {"electrons_per_atom": 1.6, "centre_eV": -9.48, "lower_mark_eV": -10.1, "upper_mark_eV": -8.7}, "As 4p": {"electrons_per_atom": 4.2, "centre_eV": -1.41, "lower_mark_eV": -2.7, "upper_mark_eV": -0.5}}, "states_at_the_fermi_level_per_eV_per_atom": 0.24, "mean_states_per_eV_per_atom_in_ranges_from_the_fermi_level": {"−1.5 to 0 eV": 1.11, "−0.3 to 0 eV": 0.36, "0 to 0.3 eV": 0.17, "0 to 1.5 eV": 0.96}, "shares_at_the_fermi_level_percent": {"U 5f": 50, "As 4p": 38, "Sr 4d": 7, "Ca 3d": 2, "U 6d": 1, "the rest": 2}, "states_at_the_fermi_level_per_eV_per_atom_of_its_element": {"Sr 4d": 0.068, "Ca 3d": 0.047, "U 6d": 0.025, "U 5f": 0.96, "As 4s": 0.001, "As 4p": 0.19}}, "ground_state": {"method": "r²SCAN+rVV10", "program": "our DFT code", "energy_above_hull_meV_per_atom": 91, "magnetic_order": "antiferromagnetic"}, "notes_on_the_results": {"notes": ["Part of U 6d lies far down, among the s bands, which pull its lower mark down to −9.7 eV, and can pull its centre too, which comes out at −3.12 eV, so neither is given as a value.", "Within 1.5 eV of the Fermi level the density of states, per eV and atom and averaged over about 0.1 eV, is highest (1.82) at −0.70 eV. It stays above half of that from −2.12 to −0.33 eV, which reaches beyond those 1.5 eV. Within 1.5 eV of the Fermi level it is lowest (0.15) at +0.20 eV.", "The remaining notes are on the crystal's structure and ground state.", "The ground state's moments on uranium are the spins alone, without the orbital moments that spin–orbit coupling brings. The real moments on uranium, and their order, may be quite different, and in many such metals they vanish.", "Spin–orbit coupling takes the ground state's largest spin moment from 0.79 to 0.42 μB."]}, "run_times": {"this_property": ["Our DFT code, r²SCAN+rVV10 single point with density of states, 2 runs (16 atoms, 120 k-points, 675-point k-mesh for the density of states, spin-polarised): 2.5 to 8.1 min each on 16 vCPUs.", "Of these, the runs added for the analysis of the shells (methods run: r²SCAN+rVV10) used 41 vCPU-minutes.", "Of these, the runs added for the analysis of the Fermi level (methods run: r²SCAN+rVV10) used 2.2 vCPU-hours.", "A calculation may also rest on runs that weren't added for it."]}}